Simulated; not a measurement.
{"formula": "Ti2VS6", "space_group": "P-1", "property": "relaxed structure and formation energy", "method": {"name": "r²SCAN+rVV10", "program": "dft", "known_error": "On layered crystals in our tests, it missed measured formation enthalpies by 0.08 eV per atom and volumes by 1.9% on average. Its competing phases and elements may have used any of our builds. Put on one zero, their energies agreed within 0.13 meV per atom in nine of ten, but about one magnetic run in fifty ended in another state."}, "notes": ["A learned potential took the relaxation's first steps, and DFT finished it. No distortion of lower symmetry was looked for, except any that an order of spins or orbitals brings, so the crystal may be unstable against one.", "The hull is built from a list of measured and predicted phases of these elements, in the same method. Most of those were relaxed by a learned potential and then loosely by DFT, which in a few left the potential's cell as it was.", "In our tests the cohesive energies of 22 transition metals missed by 0.4 eV per atom on average, and a compound carries its elements' errors in proportion.", "A label such as Ti1 counts that element's sites, in the structure's order.", "The formation energy is relative to ω-Ti (lower in r²SCAN+rVV10 than its usual form), bcc V and orthorhombic S₈.", "r²SCAN+rVV10 can give a metal moments that are too large, or that the real one lacks, and can choose the wrong order."], "caution": "Some of these results are doubtful; see the notes after them.", "values": {"formation_energy_eV_per_atom": -1.34, "energy_above_hull_meV_per_atom": 26, "cohesive_energy_eV_per_atom": 5.03, "band_gap_eV": 0.0, "states_at_fermi_level_per_eV_per_atom": 0.12, "unenhanced_sommerfeld_coefficient_mJ_per_K2_per_mol_of_atoms": 0.27, "density_g_per_cm3": 3.33, "volume_Å3_per_atom": 18.8, "magnetic_order": "ferromagnetic", "kind_of_order_is_decided_in_this_method": false, "net_moment_μB_per_formula_unit": 1.0, "dimensions_of_bonding": 2, "is_polar": false, "nearest_neighbours_Å": {"V–S": 2.27, "Ti–S": 2.3}, "neighbours": {"Ti1 and Ti2": "6 S at 2.30 to 2.53 Å [TiS₆ octahedron, uneven bonds, angles 87 to 95°]", "V": "6 S at 2.27 to 2.50 Å and 1 V at 3.05 Å [VS₆ octahedron, angles 83 to 98°]", "S1 and S2": "3 Ti at 2.34 to 2.53 Å", "S3 and S4": "2 V at 2.27 to 2.50 Å and 1 Ti at 2.30 to 2.51 Å", "S5 and S6": "2 Ti at 2.37 to 2.47 Å and 1 V at 2.32 to 2.43 Å"}, "shortest_distances_of_other_pairs_Å": {"Ti–V": 3.29, "Ti–Ti": 3.3}, "lowest_mixture_of_other_formulas": [{"formula": "TiS2", "space_group": "P-3m1", "share_of_atoms": 0.533, "formation_energy_eV_per_atom": -1.515, "structure_is_from": "the Materials Project"}, {"formula": "V5S8", "space_group": "C2/m", "share_of_atoms": 0.289, "formation_energy_eV_per_atom": -1.218, "structure_is_from": "the Materials Project"}, {"formula": "TiS3", "space_group": "P2_1/m", "share_of_atoms": 0.178, "formation_energy_eV_per_atom": -1.161, "structure_is_from": "the Materials Project"}], "energy_above_that_mixture_meV_per_atom": 26}, "structure": {"cell": {"a": 6.671, "b": 6.741, "c": 8.183, "alpha": 90.27, "beta": 107.27, "gamma": 104.8}, "sites": [["Ti", "2i", 0.1617, 0.4073, 0.1598], ["Ti", "2i", 0.1761, 0.9216, 0.1823], ["V", "2i", 0.4928, 0.7244, 0.4934], ["S", "2i", 0.1061, 0.901, 0.8601], ["S", "2i", 0.1101, 0.4046, 0.862], ["S", "2i", 0.225, 0.4317, 0.478], ["S", "2i", 0.2383, 0.9326, 0.475], ["S", "2i", 0.4442, 0.2364, 0.1981], ["S", "2i", 0.447, 0.7354, 0.2017]], "relaxed_in": "r²SCAN+rVV10", "before_relaxation": {"source": "a calculated one from the Alexandria database", "space_group": "C2/m", "cell": {"a": 13.839, "b": 3.333, "c": 8.588, "beta": 112.99}, "sites": [["Ti", "4i", 0.3347, 0, 0.6705], ["V", "2a", 0, 0, 0], ["S", "4i", 0.0319, 0, 0.2926], ["S", "4i", 0.2995, 0, 0.369], ["S", "4i", 0.3708, 0, 0.9688]]}}, "notes_on_the_results": {"notes": ["The states at the Fermi level are averaged over about 0.1 eV. Its bands overlap so little that this average may be what gives it most of them, so they and the Sommerfeld coefficient are only rough.", "The crystal's relaxation began in space group C2/m with 9 atoms in the primitive cell, and didn't keep that symmetry.", "Through its 6 S, each Ti shares edges with 4 Ti and 2 V. Through its 6 S, V shares edges with 4 Ti and 2 V.", "The strongest bonds, judged by their lengths, form layers, and the shortest contact between those is S–S at 3.44 Å.", "No other structure of this formula was found to lie lower.", "The magnetic order is undecided, since an order that lay near or below parallel spins in rougher runs has no final run on this structure.", "Any gap is under 0.05 eV, as the valence and conduction bands touch or nearly do.", "Its bands, in r²SCAN+rVV10, touch or overlap only slightly, and that functional can close a real gap."]}, "run_times": {"relaxation_and_ground_state": ["The learned potential PET-OMat, first guess at the structure, which DFT may not use (9 atoms): 19 s on 4 vCPUs (AMD EPYC).", "r²SCAN+rVV10 single point (9 atoms, 60 k-points, spin-polarised): 13 s on 4 vCPUs (AMD EPYC).", "r²SCAN+rVV10 single point, 19 runs: from 6 s (9 atoms, 288 k-points, light settings) to 2.3 min (36 atoms, 72 k-points, spin-polarised, light settings) on 16 vCPUs (AMD EPYC), summing to 9.6 min.", "r²SCAN+rVV10 relaxation, 10 runs (spin-polarised): from 24 s (9 atoms, 225 k-points, 8 steps) to 4.3 min (36 atoms, 75 k-points, 11 steps) on 16 vCPUs (AMD EPYC), summing to 14 min.", "r²SCAN+rVV10 single point with band energies, 4 runs (18 atoms, 280 k-points, spin-polarised): from 50 s (bands at 30 k-points) to 78 s (bands at 372 k-points) on 16 vCPUs (AMD EPYC), summing to 4.2 min.", "Together these used 7.6 vCPU-hours."]}}